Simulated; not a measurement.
{"formula": "Rb2SnBr6", "space_group": "I4/m", "property": "relaxed structure and formation energy", "method": {"name": "r²SCAN+rVV10", "program": "dft"}, "notes": ["A learned potential took the relaxation's first steps, and DFT finished it. No distortion of lower symmetry was looked for, except any that an order of spins or orbitals brings, so the crystal may be unstable against one.", "The values with spin–orbit coupling rest on a further run, with no atom moved. All the others leave it out.", "The hull is built from a list of measured and predicted phases of these elements, in the same method. Most of those were relaxed by a learned potential and then loosely by DFT, which in a few left the potential's cell as it was.", "A label such as Br1 counts that element's sites, in the structure's order.", "The formation energy is relative to bcc Rb, grey Sn and solid Br₂.", "The gap of a halide in r²SCAN+rVV10 is typically 25 to 35% too narrow, by our tests."], "caution": "Some of these results are doubtful; see the notes after them.", "structure": {"cell": {"a": 7.461, "c": 10.667}, "sites": [["Rb", "4d", 0, 0.5, 0.25], ["Sn", "2a", 0, 0, 0], ["Br", "4e", 0, 0, 0.2454], ["Br", "8h", 0.2314, 0.263, 0]], "relaxed_in": "r²SCAN+rVV10", "before_relaxation": {"source": "a calculated one from the Open Quantum Materials Database", "space_group": "I4/m", "cell": {"a": 7.646, "c": 10.998}, "sites": [["Rb", "4d", 0, 0.5, 0.25], ["Sn", "2a", 0, 0, 0], ["Br", "4e", 0, 0, 0.2415], ["Br", "8h", 0.2231, 0.2649, 0]]}}, "values": {"formation_energy_eV_per_atom": -1.399, "energy_above_hull_meV_per_atom": 0, "cohesive_energy_eV_per_atom": 2.96, "band_gap_eV": 1.61, "gap_is_direct": true, "least_direct_gap_eV": 1.61, "density_g_per_cm3": 4.3, "volume_Å3_per_atom": 32.99, "magnetic_order": "none", "formation_energy_with_spin_orbit_eV_per_atom": -1.395, "band_gap_with_spin_orbit_eV": 1.52, "least_direct_gap_with_spin_orbit_eV": 1.52, "dimensions_of_bonding": 3, "is_polar": false, "nearest_neighbours_Å": {"Sn–Br": 2.61, "Rb–Br": 3.64}, "neighbours": {"Rb": "12 Br (4 at 3.64, 4 at 3.73 and 4 at 3.87 Å) [RbBr₁₂ cuboctahedron]", "Sn": "6 Br (4 at 2.61 and 2 at 2.62 Å) [SnBr₆ octahedron]", "Br1": "1 Sn at 2.62 Å and 4 Rb at 3.73 Å", "Br2": "1 Sn at 2.61 Å and 4 Rb (2 at 3.64 and 2 at 3.87 Å)"}, "lowest_mixture_of_other_formulas": [{"formula": "SnBr4", "space_group": "P2_1/c", "share_of_atoms": 0.556, "formation_energy_eV_per_atom": -0.744, "structure_is_from": "the Materials Project"}, {"formula": "RbBr", "space_group": "Pm-3m", "share_of_atoms": 0.444, "formation_energy_eV_per_atom": -1.985, "structure_is_from": "the Materials Project"}], "energy_above_that_mixture_meV_per_atom": -103}, "notes_on_the_results": {"notes": ["The RbBr in the mixture lies 3 meV per atom below its usual form, which is in space group Fm-3m (COD 9009737).", "Another structure of this formula, one from the Materials Project in space group Fm-3m, is level with the crystal, and has nearly the same volume.", "No moments survive from a start with parallel spins.", "The band gap is direct, at Γ. The valence bands are as high at the zone-boundary point k = (0, 0, 1), to within 0.01 eV. Here k is in the reciprocal axes of the conventional cell."], "on_the_method": {"known_error": "On compounds with a large volume per atom in our tests, it missed measured formation enthalpies by 0.06 eV per atom and volumes by 1.7% on average. Its competing phases and elements may have used any of our builds. Put on one zero, their energies agreed within 0.13 meV per atom in nine of ten, but about one magnetic run in fifty ended in another state."}}, "run_times": {"relaxation_and_ground_state": ["The learned potential PET-MAD, first guess at the structure, which DFT may not use (9 atoms): 16 s on 4 vCPUs (AMD EPYC).", "r²SCAN+rVV10 single point, 3 runs (9 atoms): from 6 s (3×3×3 k-mesh) to 13 s (3×3×3 k-mesh, spin-polarised) on 4 vCPUs (Intel Xeon), summing to 31 s.", "r²SCAN+rVV10 relaxation (9 atoms, 3×3×3 k-mesh, 5 steps): 13 s on 4 vCPUs (Intel Xeon).", "r²SCAN+rVV10 single point with band energies, 2 runs (9 atoms, 3×3×3 k-mesh): 8 s (bands at 11 k-points) and 15 s (bands at 54 k-points) on 4 vCPUs (Intel Xeon).", "r²SCAN+rVV10+SOC single point with band energies (9 atoms, 3×3×3 k-mesh, bands at 8 k-points): 5 s on 16 vCPUs (Intel Xeon).", "Together these used 6.9 vCPU-minutes."]}}